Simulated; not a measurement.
{"material": "amorphous Ge₇As₆Te₈₇", "family": "infrared chalcogenide glasses", "design": {"base": "Te", "second": "As", "second_percent": 6, "third": "Ge", "third_percent": 7, "fourth": null, "fourth_percent": 0}, "nominal_atomic_percent": {"As": 6.0, "Ge": 7.0, "Te": 87.0}, "method": "One cell of this glass, which learned potentials quenched from the melt and DFT then relaxed. One cell's values scatter about the glass's. The melts were cooled under a load, which was chosen to bring six trial glasses near their measured densities. So fast a quench leaves more disorder than a real glass has, and the composition may really crystallise or unmix. VASP then calculated the cells in r²SCAN+rVV10 at one k-point, without spin. A cell counts as relaxed if no force is over 0.15 eV/Å. A learned potential proposes how the ions follow a strain or a field, and directions in which it slides are pinned. That can leave one cell's modulus a fifth too high. The moduli are Voigt's averages, an upper bound. Neighbours are counted within 0.4 Å of the sum of their covalent radii but not across four-membered rings, and their means are over the atoms. The mean bond length averages each kind of bond's median. The formation energy is from the elements' crystals and molecules, whose runs had their own cutoff and k-meshes, with no correction. The electrons' responses are plain r²SCAN's. The spectrum is of independent electrons on a finer mesh, with the empty bands raised by HSE06's shift. Tauc's line is fitted where α is 100,000 to 400,000 per cm. The index is at 1550 nm, from that spectrum alone. The index leaves out the defects' absorption, below the Tauc gap or under 0.25 eV in r²SCAN. A nearly gapless cell's index can be a fifth from the others'.", "check_against_measurements": {"summary": "Against measurements on chalcogenide films and glasses, this method's mean error, and its root-mean-square error in a change, were: density 3% low and 4% (32 cases, and 1 with no value); Young's modulus 14% low and 20% (32 cases); index 7% high and 11% (18 cases); dielectric constant κ 4% high and 24% (8 cases, and 2 with no value); Tauc gap 22% low and 29% (27 cases). Over amorphous materials of all sorts, they were 1% high and 2% for 50 bond lengths, and 1% high and 13% for 53 coordination numbers. Between like materials the Tauc gap did no better than predicting no change. There were too few cases to judge dielectric constant κ. No formation energy or thermal conductivity was compared.", "properties": {"density": {"bar": "met", "least_change_taken_as_resolved": "10%"}, "Young's modulus": {"bar": "missed, with an error in a change of 20%, against a bar of 13% and 44% for predicting no change", "least_change_taken_as_resolved": "22%"}, "refractive index": {"bar": "missed, with an error in a change of 11%, against a bar of 3.5% and 22% for predicting no change", "least_change_taken_as_resolved": "13%"}, "mean bond length": {"bar": "missed, with an error in a change of 2.7% among films, against a bar of 2% and 22% for predicting no change", "least_change_taken_as_resolved": "4%"}, "mean coordination number": {"bar": "missed, with an error in a change of 13% (15% among films), against a bar of 10% and 69% for predicting no change", "least_change_taken_as_resolved": "17%"}}, "failed": {"Tauc gap, between like materials": "an error in a change of 29%, against a bar of 9% and 24% for predicting no change"}}, "atoms_in_the_cell": {"As": 6, "Ge": 7, "Te": 87}, "density_g_per_cm3": 5.644, "youngs_modulus_gpa": 21.026, "mean_coordination": 2.52, "mean_bond_length_angstrom": 2.789, "formation_energy_ev_per_atom": 0.108, "bulk_modulus_gpa": 18.282, "shear_modulus_gpa": 8.036, "failures": [], "structure_from_the_learned_potential": {"cubic_cell_side_angstrom": 15.152, "positions_angstrom": {"As": [[0.113, 8.133, 3.966], [8.99, 14.158, 8.904], [10.439, 3.965, 2.974], [2.41, 13.726, 10.898], [5.719, 10.942, 10.855], [11.76, 11.613, 9.45]], "Ge": [[9.869, 2.216, 6.566], [8.156, 0.822, 3.686], [5.669, 9.029, 2.858], [8.499, 6.936, 8.306], [3.392, 0.824, 11.326], [13.188, 9.186, 14.01], [3.343, 12.244, 14.096]], "Te": [[13.783, 6.723, 7.437], [4.564, 6.81, 14.971], [7.852, 3.016, 5.076], [0.436, 4.585, 7.903], [7.374, 11.683, 14.973], [2.332, 10.56, 10.825], [11.479, 4.267, 6.943], [11.159, 0.102, 5.648], [2.952, 4.495, 0.698], [13.288, 3.529, 12.463], [9.474, 6.238, 6.007], [3.672, 0.979, 13.917], [11.411, 11.802, 1.13], [10.428, 8.012, 9.701], [2.569, 4.744, 5.192], [10.801, 6.837, 2.679], [0.069, 14.809, 10.179], [9.892, 2.923, 14.209], [5.895, 12.434, 8.621], [11.643, 14.155, 8.733], [13.567, 13.877, 1.526], [2.608, 10.503, 7.826], [6.807, 0.693, 1.479], [6.321, 6.845, 4.245], [14.392, 9.809, 5.957], [5.072, 13.62, 4.626], [5.259, 10.482, 5.013], [1.492, 14.062, 13.78], [14.29, 11.197, 8.928], [7.666, 2.336, 12.567], [8.779, 13.974, 0.686], [13.993, 2.554, 15.113], [13.873, 8.197, 10.253], [0.594, 0.735, 1.873], [8.663, 13.858, 11.503], [5.021, 7.461, 10.11], [5.244, 13.019, 12.427], [8.054, 10.052, 2.013], [3.345, 13.483, 8.245], [12.66, 15.038, 14.151], [4.395, 12.599, 1.291], [13.577, 9.46, 1.418], [8.504, 6.873, 1.072], [14.901, 13.715, 7.641], [7.846, 4.832, 9.708], [11.807, 12.606, 12.842], [8.279, 4.011, 1.321], [2.205, 1.507, 5.865], [3.199, 4.583, 11.303], [13.798, 12.199, 4.494], [11.113, 11.813, 3.921], [12.417, 4.631, 1.335], [10.681, 0.97, 2.905], [10.347, 10.63, 7.374], [1.697, 2.43, 10.226], [11.737, 8.613, 5.947], [6.007, 9.116, 13.652], [4.134, 1.079, 3.94], [6.576, 8.647, 7.957], [7.083, 7.18, 11.999], [13.875, 2.404, 7.534], [5.226, 1.952, 7.741], [9.049, 1.629, 8.974], [11.422, 1.595, 11.93], [0.242, 7.25, 1.059], [2.185, 11.219, 4.547], [5.581, 3.344, 14.148], [14.294, 11.333, 12.968], [5.259, 4.717, 8.49], [2.139, 9.992, 13.704], [10.656, 9.159, 13.33], [5.748, 1.016, 10.259], [14.529, 6.99, 13.537], [7.782, 13.958, 5.307], [7.943, 9.463, 5.359], [10.246, 6.428, 13.547], [1.764, 12.645, 2.187], [2.553, 7.585, 4.909], [3.43, 8.666, 1.498], [4.754, 4.661, 3.355], [1.476, 7.873, 10.701], [1.454, 4.278, 13.465], [2.329, 7.625, 7.894], [14.856, 1.359, 4.454], [13.718, 6.12, 4.574], [10.961, 5.539, 10.88], [8.408, 11.155, 10.894]]}}, "structure_relaxed_by_dft": {"cubic_cell_side_angstrom": 15.252, "positions_angstrom": {"As": [[0.188, 8.163, 3.628], [8.926, 14.319, 9.084], [10.541, 3.742, 3.013], [2.281, 13.857, 11.038], [5.595, 11.056, 11.242], [11.849, 11.655, 9.203]], "Ge": [[10.057, 2.21, 6.798], [8.223, 0.703, 3.939], [5.631, 9.093, 2.918], [8.69, 6.946, 8.404], [3.28, 0.862, 11.486], [13.22, 9.355, 13.856], [3.26, 12.403, 14.263]], "Te": [[13.929, 6.846, 7.253], [4.743, 6.687, 15.14], [8.056, 2.964, 5.246], [0.487, 4.753, 7.918], [7.11, 11.848, 15.155], [2.378, 10.452, 10.972], [11.684, 4.305, 7.012], [11.258, 0.018, 5.94], [3.324, 4.352, 0.996], [14.142, 3.153, 12.917], [9.573, 6.215, 6.086], [3.531, 1.039, 14.106], [11.263, 11.488, 1.0], [10.47, 8.2, 9.926], [2.671, 4.626, 5.228], [11.042, 6.808, 2.658], [15.232, 14.949, 10.236], [9.949, 2.975, 14.255], [5.764, 12.316, 8.881], [11.577, 14.296, 8.862], [13.348, 13.239, 0.587], [2.45, 10.707, 7.833], [6.719, 0.79, 1.797], [6.45, 6.887, 4.246], [14.602, 10.11, 5.468], [5.14, 13.457, 4.939], [5.21, 10.392, 5.241], [1.39, 14.207, 13.981], [14.482, 11.346, 8.605], [7.714, 2.292, 12.647], [8.453, 14.308, 0.503], [13.916, 2.14, 0.207], [13.719, 8.408, 9.922], [0.986, 0.364, 2.219], [8.587, 13.949, 11.706], [5.279, 7.766, 10.427], [5.184, 13.272, 12.673], [7.934, 10.382, 2.211], [3.306, 13.579, 8.457], [12.241, 14.905, 13.98], [4.315, 12.605, 1.398], [14.021, 9.415, 1.098], [8.788, 6.705, 1.06], [14.997, 13.992, 7.655], [8.023, 4.943, 10.0], [11.698, 12.713, 12.217], [8.251, 3.935, 1.42], [2.472, 1.715, 6.085], [3.302, 4.634, 11.527], [13.625, 12.459, 4.195], [10.935, 12.074, 3.711], [12.453, 4.492, 1.283], [10.715, 0.932, 3.014], [10.644, 11.119, 6.908], [1.763, 2.638, 10.342], [11.957, 8.913, 5.885], [5.96, 9.162, 13.965], [4.269, 0.907, 4.174], [6.761, 8.712, 8.16], [7.265, 7.281, 12.331], [14.079, 2.505, 7.672], [5.317, 2.253, 8.014], [9.1, 1.697, 9.203], [11.568, 2.507, 11.889], [0.314, 7.098, 0.465], [2.088, 11.802, 4.914], [5.613, 3.324, 14.438], [14.102, 11.383, 12.465], [5.318, 4.928, 8.93], [2.199, 10.068, 13.84], [10.644, 8.998, 13.461], [5.671, 0.968, 10.421], [14.629, 7.281, 13.082], [7.88, 13.886, 5.525], [7.841, 9.406, 5.318], [10.606, 6.2, 13.695], [1.601, 12.796, 2.278], [2.645, 7.605, 4.648], [3.371, 8.601, 1.454], [4.979, 4.394, 3.553], [1.26, 7.947, 10.396], [1.605, 4.616, 13.858], [2.414, 7.791, 7.552], [15.246, 1.157, 4.624], [13.933, 6.211, 4.408], [11.173, 5.601, 10.856], [8.312, 11.23, 11.245]]}}, "run_times": ["melt and quench on a learned NEP in LAMMPS, and an anneal on PET-MAD-S 1.6, 6 runs (100 atoms): 734 to 1,139 s each on 4 vCPUs (AMD EPYC, Intel Xeon).", "r²SCAN+rVV10 relaxation in VASP, 6 runs (100 atoms): 742 to 2,346 s each on 16 vCPUs (AMD EPYC, Intel Xeon).", "r²SCAN response to a field in VASP, with no result, 3 runs: 78 to 137 s each on 16 vCPUs (AMD EPYC, Intel Xeon).", "r²SCAN+rVV10 elastic constants in VASP, 6 runs (100 atoms): 1,273 to 2,617 s each on 16 vCPUs (AMD EPYC, Intel Xeon).", "HSE06 levels in VASP, 4 runs (100 atoms): 220 to 562 s each on 16 vCPUs (AMD EPYC, Intel Xeon).", "r²SCAN optical spectrum in VASP, 4 runs (100 atoms): 615 to 862 s each on 16 vCPUs (AMD EPYC).", "r²SCAN response to a field in VASP (100 atoms): 9,747 s on 16 vCPUs (AMD EPYC)."]}